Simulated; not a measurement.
{"series": "A molecule breaks one of a surface atom's bonds (the etchant: HF; the proton's relay: a group of the surface; the surface: α-quartz SiO₂(0001) with 9.7 geminal silanols per nm²; the site: 1; the bond: to *O (a back bond); the atom's bonds to the solid: 2)", "what_changes": "the atom's end groups", "about": "These values are gathered from the members' own records, and the series may have further members that aren't given here. A pair of members is compared in the methods that have both. The methods disagree on it if two put it in opposite orders, each by more than any stated margin, and it's otherwise too close to tell if one is within that margin. Signs are counted likewise. A percentage is null where the mean size is within the margin. Agreement between methods doesn't show that they're right.", "quantities": [{"quantity": "the adsorption energy, in eV", "methods_and_checks": ["Plane-wave PAW DFT on slabs in the DFT code, with no zero-point terms. A learned potential proposed the structures, r²SCAN+rVV10 converged them, and any other method is a single point on those. Where 17 saddles from the same search were set against experiments, mostly for small molecules on silicon and metals, r²SCAN+rVV10's energy from the gas was off by 0.38 eV on average (70% of their mean size), and too low in 16. Against seven measured activation energies of eliminations from silanes, halodisilanes and germanes in the gas, r²SCAN+rVV10 with zero-point terms was off by 0.18 eV on average (8%), and missed our mark on the changes between like reactions (0.28 eV off, or about 100% of their mean size). On those molecules ωB97M-V (7%) and CCSD(T) (5%) met our marks. The highest step of one atom's removal didn't predict the measured activation energies of eight whole etches of Si and SiO₂, and missed our mark. Three of those, all by halogens or their atoms, had a stage for which no path to a stable product was found, and the other five were off by 0.8 eV on average (about 80%). RPBE has no dispersion term, so can put a state that dispersion binds, as it does a large adsorbed molecule, far too high. The methods' agreement is therefore also counted without it. A value “on a cluster” is a hybrid's on the slab, corrected to the named method on a cluster that is cut from it, and so isn't independent of that hybrid's."], "members": [{"member": "(OH)₂", "note": "Its own record lists a doubt.", "r²SCAN+rVV10": -0.58, "CCSD(T) on a cluster": -0.45, "HSE06-D3(BJ)": -0.55, "rev-vdW-DF2": -0.55, "RPBE": -0.29, "ωB97M-V": -0.46}, {"member": "F₂", "note": "Its own record lists a doubt. Its path starts with one bond already parted, for which no saddle was located.", "r²SCAN+rVV10": -0.7, "CCSD(T) on a cluster": -0.63, "HSE06-D3(BJ)": -0.62, "rev-vdW-DF2": -0.62, "RPBE": -0.36, "ωB97M-V": -0.64}], "agreement": {"margin": 0.03, "all methods but CCSD(T) on a cluster and RPBE": {"on_each_member's_sign": {"agree": 2, "disagree": 0}, "on_each_pair's_order": {"agree": 1, "disagree": 0}}, "all methods": {"on_each_member's_sign": {"agree": 2, "disagree": 0}, "on_each_pair's_order": {"agree": 1, "disagree": 0}}, "HSE06-D3(BJ) against r²SCAN+rVV10": {"on_each_member's_sign": {"agree": 2, "disagree": 0}, "on_each_pair's_order": {"agree": 1, "disagree": 0}, "mean_difference": 0.055, "mean_absolute_difference_as_percent_of_the_mean_size": 8.6, "mean_absolute_difference_in_changes_between_members_as_percent_of_their_mean_size": 41.7}, "rev-vdW-DF2 against r²SCAN+rVV10": {"on_each_member's_sign": {"agree": 2, "disagree": 0}, "on_each_pair's_order": {"agree": 1, "disagree": 0}, "mean_difference": 0.055, "mean_absolute_difference_as_percent_of_the_mean_size": 8.6, "mean_absolute_difference_in_changes_between_members_as_percent_of_their_mean_size": 41.7}, "ωB97M-V against r²SCAN+rVV10": {"on_each_member's_sign": {"agree": 2, "disagree": 0}, "on_each_pair's_order": {"agree": 1, "disagree": 0}, "mean_difference": 0.09, "mean_absolute_difference_as_percent_of_the_mean_size": 14.1, "mean_absolute_difference_in_changes_between_members_as_percent_of_their_mean_size": 50.0}, "CCSD(T) on a cluster against r²SCAN+rVV10": {"on_each_member's_sign": {"agree": 2, "disagree": 0}, "on_each_pair's_order": {"agree": 1, "disagree": 0}, "mean_difference": 0.1, "mean_absolute_difference_as_percent_of_the_mean_size": 15.6, "mean_absolute_difference_in_changes_between_members_as_percent_of_their_mean_size": 50.0}, "RPBE against r²SCAN+rVV10": {"on_each_member's_sign": {"agree": 2, "disagree": 0}, "on_each_pair's_order": {"agree": 1, "disagree": 0}, "mean_difference": 0.315, "mean_absolute_difference_as_percent_of_the_mean_size": 49.2, "mean_absolute_difference_in_changes_between_members_as_percent_of_their_mean_size": 41.7}}}, {"quantity": "the reaction energy, in eV", "methods_and_checks": ["Plane-wave PAW DFT on slabs in the DFT code, with no zero-point terms. A learned potential proposed the structures, r²SCAN+rVV10 converged them, and any other method is a single point on those. Where 17 saddles from the same search were set against experiments, mostly for small molecules on silicon and metals, r²SCAN+rVV10's energy from the gas was off by 0.38 eV on average (70% of their mean size), and too low in 16. Against seven measured activation energies of eliminations from silanes, halodisilanes and germanes in the gas, r²SCAN+rVV10 with zero-point terms was off by 0.18 eV on average (8%), and missed our mark on the changes between like reactions (0.28 eV off, or about 100% of their mean size). On those molecules ωB97M-V (7%) and CCSD(T) (5%) met our marks. The highest step of one atom's removal didn't predict the measured activation energies of eight whole etches of Si and SiO₂, and missed our mark. Three of those, all by halogens or their atoms, had a stage for which no path to a stable product was found, and the other five were off by 0.8 eV on average (about 80%). RPBE has no dispersion term, so can put a state that dispersion binds, as it does a large adsorbed molecule, far too high. The methods' agreement is therefore also counted without it. A value “on a cluster” is a hybrid's on the slab, corrected to the named method on a cluster that is cut from it, and so isn't independent of that hybrid's."], "members": [{"member": "(OH)₂", "note": "Its own record lists a doubt. It's to the lowest product found, which is at another bond or site than the path. The path's own is +0.43 eV in r²SCAN+rVV10.", "r²SCAN+rVV10": -0.29, "CCSD(T) on a cluster": -0.16, "HSE06-D3(BJ)": -0.12, "rev-vdW-DF2": -0.15, "RPBE": 0.07, "ωB97M-V": -0.21}, {"member": "F₂", "note": "Its own record lists a doubt. It's to the lowest product found, which is at another bond or site than the path. The path's own is -0.07 eV in r²SCAN+rVV10.", "r²SCAN+rVV10": -0.45, "CCSD(T) on a cluster": -0.3, "HSE06-D3(BJ)": -0.27, "rev-vdW-DF2": -0.29, "RPBE": 0.1, "ωB97M-V": -0.37}], "agreement": {"margin": 0.03, "all methods but CCSD(T) on a cluster and RPBE": {"on_each_member's_sign": {"agree": 2, "disagree": 0}, "on_each_pair's_order": {"agree": 1, "disagree": 0}}, "all methods": {"on_each_member's_sign": {"agree": 0, "disagree": 2}, "on_each_pair's_order": {"agree": 0, "disagree": 0, "too_close_to_tell": 1}}, "HSE06-D3(BJ) against r²SCAN+rVV10": {"on_each_member's_sign": {"agree": 2, "disagree": 0}, "on_each_pair's_order": {"agree": 1, "disagree": 0}, "mean_difference": 0.175, "mean_absolute_difference_as_percent_of_the_mean_size": 47.3, "mean_absolute_difference_in_changes_between_members_as_percent_of_their_mean_size": 6.3}, "rev-vdW-DF2 against r²SCAN+rVV10": {"on_each_member's_sign": {"agree": 2, "disagree": 0}, "on_each_pair's_order": {"agree": 1, "disagree": 0}, "mean_difference": 0.15, "mean_absolute_difference_as_percent_of_the_mean_size": 40.5, "mean_absolute_difference_in_changes_between_members_as_percent_of_their_mean_size": 12.5}, "ωB97M-V against r²SCAN+rVV10": {"on_each_member's_sign": {"agree": 2, "disagree": 0}, "on_each_pair's_order": {"agree": 1, "disagree": 0}, "mean_difference": 0.08, "mean_absolute_difference_as_percent_of_the_mean_size": 21.6, "mean_absolute_difference_in_changes_between_members_as_percent_of_their_mean_size": 0.0}, "CCSD(T) on a cluster against r²SCAN+rVV10": {"on_each_member's_sign": {"agree": 2, "disagree": 0}, "on_each_pair's_order": {"agree": 1, "disagree": 0}, "mean_difference": 0.14, "mean_absolute_difference_as_percent_of_the_mean_size": 37.8, "mean_absolute_difference_in_changes_between_members_as_percent_of_their_mean_size": 12.5}, "RPBE against r²SCAN+rVV10": {"on_each_member's_sign": {"agree": 0, "disagree": 2}, "on_each_pair's_order": {"agree": 0, "disagree": 0, "too_close_to_tell": 1}, "mean_difference": 0.455, "mean_absolute_difference_as_percent_of_the_mean_size": 123.0, "mean_absolute_difference_in_changes_between_members_as_percent_of_their_mean_size": 118.8}}}]}